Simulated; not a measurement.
{"formula": "Sr2Pt3CuZn4", "space_group": "P-4m2", "property": "electric field gradients and quadrupole couplings", "method": {"name": "r²SCAN", "program": "dft", "known_error": "These runs use's own PAW data, which differ from the ground state's."}, "notes": ["The gradients are for atoms at rest. Vzz is the tensor's principal value of largest size. A coupling is the size of eQVzz/h, for the isotope's tabulated quadrupole moment Q (Stone, IAEA, INDC(NDS)-0833, 2021). A site's number counts its element's sites in the structure's order.", "Spin–orbit coupling is left out, which can move the gradients at and beside Pt. In our tests it moved some heavy elements' by next to nothing, and Bi's in Bi₂Se₃ by over half.", "At Sr, Cu, Zn1, Zn2 and Zn3, a coarser mesh of k-points may change the gradient by up to a quarter, or by 0.04 × 10²¹ V/m² where it is small."], "caution": "Some of these results are doubtful; see the notes after them.", "values": {"sites": {"Sr": {"Vzz_1e21_V_per_m2": 1.87, "asymmetry": 0.99, "isotope": "87Sr", "quadrupole_coupling_size_MHz": 13.8, "highest_NQR_line_MHz": 2.11}, "Pt1": {"Vzz_1e21_V_per_m2": 8.51, "asymmetry": 0.0, "Vzz_axis": "along c"}, "Pt2": {"Vzz_1e21_V_per_m2": -14.2, "asymmetry": 0.01, "Vzz_axis": "along c (towards a neighbouring Zn)"}, "Cu": {"Vzz_1e21_V_per_m2": 4.88, "asymmetry": 0.0, "isotope": "63Cu", "quadrupole_coupling_size_MHz": 26.0, "highest_NQR_line_MHz": 13.0}, "Zn1": {"Vzz_1e21_V_per_m2": 1.51, "asymmetry": 0.0, "isotope": "67Zn", "quadrupole_coupling_size_MHz": 4.47, "highest_NQR_line_MHz": 1.34}, "Zn2": {"Vzz_1e21_V_per_m2": 1.39, "asymmetry": 0.0, "isotope": "67Zn", "quadrupole_coupling_size_MHz": 4.11, "highest_NQR_line_MHz": 1.23}, "Zn3": {"Vzz_1e21_V_per_m2": 5.88, "asymmetry": 0.57, "isotope": "67Zn", "quadrupole_coupling_size_MHz": 17.4, "highest_NQR_line_MHz": 4.93}}}, "structure": {"cell": {"a": 4.288, "c": 10.49}, "sites": [["Sr", "2g", 0, 0.5, 0.248], ["Pt", "1a", 0, 0, 0], ["Pt", "2g", 0, 0.5, 0.6342], ["Cu", "1b", 0.5, 0.5, 0], ["Zn", "1c", 0.5, 0.5, 0.5], ["Zn", "1d", 0, 0, 0.5], ["Zn", "2g", 0, 0.5, 0.8752]], "relaxed_in": "r²SCAN", "starting_structure": "a calculated one from the Alexandria database"}, "ground_state": {"method": "r²SCAN", "program": "dft", "energy_above_hull_meV_per_atom": 25, "magnetic_order": "none"}, "notes_on_the_results": {"notes": ["By Löwdin's projections in the DFT code, Pt1's d orbitals hold 9.32 electrons, and dxy + dx²−y² − (dxz + dyz)/2 − dz² is −0.06, with z along the axis of Vzz; Pt2's d orbitals hold 9.35 electrons, and dxy + dx²−y² − (dxz + dyz)/2 − dz² is +0.01, with z along the axis of Vzz. These counts move charge from anions to cations, so they compare only between sites with like neighbours, and to about 0.03 electron. A positive imbalance makes Vzz more positive, but uneven p orbitals, which aren't counted, often outweigh it.", "The gradient at Pt1 and Pt2 is what is left of large parts that cancel.", "We haven't compared a gradient at Pt1 and Pt2 with measurement, so the known error doesn't cover it.", "Where the asymmetry is near 1, Vzz's sign and axis say little."]}, "run_times": {"this_property": ["r²SCAN single point with electric field gradients (10 atoms, 2,000 k-points): 2.0 min on 4 vCPUs (Intel Xeon).", "r²SCAN single point with electric field gradients on a coarser k-mesh as a check (10 atoms, 968 k-points): 97 s on 4 vCPUs (Intel Xeon).", "r²SCAN single point (10 atoms, 432 k-points): 48 s on 4 vCPUs (AMD EPYC).", "Together these used 18 vCPU-minutes."]}}